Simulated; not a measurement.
{"formula": "Zr2FePtBi2", "space_group": "I-42d", "property": "Bader charges", "method": {"name": "r²SCAN, with Bader's analysis of the density", "program": "our DFT code", "known_error": "In our tests on over 100 crystals, our DFT code's and VASP's mean charges of an element differed by 0.01 e in the median, and by about 0.3 e at most, in perchlorates, where our DFT code's match a calculation with all the electrons."}, "notes": ["A Bader charge is not an oxidation state: in a salt it's usually smaller, and in an alloy it also counts how the atoms share the space.", "Our own script averages the atoms' charges, and gives any maximum of the density on a bond between two like atoms of a non-metal or metalloid to those atoms.", "The values leave out spin–orbit coupling.", "The remaining notes are on the crystal's structure and ground state.", "r²SCAN puts the magnetic metals Cr, Fe and Co too low in energy beside many of their compounds, so one that has been made can seem unstable, most of all where that element is among its competing phases."], "caution": "The crystal's structure or ground state is in some doubt; see the notes after the results.", "values": {"mean_charges_e": {"Zr": 1.53, "Fe": -0.81, "Pt": -1.59, "Bi": -0.33}, "mean_basin_volumes_Å3": {"Zr": 15.7, "Fe": 16.8, "Pt": 25.4, "Bi": 27.3}}, "structure": {"cell": {"a": 6.374, "c": 12.62}, "sites": [["Zr", "8d", 0.2437, 0.25, 0.125], ["Fe", "4a", 0, 0, 0], ["Pt", "4b", 0, 0, 0.5], ["Bi", "8d", 0.7707, 0.25, 0.125]], "relaxed_in": "r²SCAN", "starting_structure": "a calculated one from the Open Quantum Materials Database"}, "ground_state": {"method": "r²SCAN", "program": "our DFT code", "energy_above_hull_meV_per_atom": 71, "magnetic_order": "none"}, "notes_on_the_results": {"notes": ["The remaining notes are on the crystal's structure and ground state.", "Spin–orbit coupling narrows the gap in r²SCAN little, if at all. In our tests on such compounds of Pb, Bi or Po, that gap was typically 20 to 30% narrower than HSE06's, which may itself be too wide."]}, "run_times": {"this_property": ["Our DFT code, r²SCAN single point with Bader charges (12 atoms, 147 k-points): 36 s on 4 vCPUs (AMD EPYC)."]}}